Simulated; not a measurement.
{"formula": "Ca2RhPdP2", "space_group": "Pmc2_1", "property": "electric field gradients and quadrupole couplings", "method": {"name": "r²SCAN", "program": "dft", "known_error": "In our tests on 74 crystals, 83 quadrupole couplings of various elements lay typically 10% from the measured ones, and within 25% four times in five, though small ones can be far off."}, "notes": ["The gradients are for atoms at rest. Vzz is the tensor's principal value of largest size. A coupling is the size of eQVzz/h, for the isotope's tabulated quadrupole moment Q (Stone, IAEA, INDC(NDS)-0833, 2021). A site's number counts its element's sites in the structure's order."], "caution": "Some of these results are doubtful; see the notes after them.", "values": {"sites": {"Ca1": {"Vzz_1e21_V_per_m2": -2.36, "asymmetry": 0.39, "Vzz_axis": "along a", "isotope": "43Ca", "quadrupole_coupling_size_MHz": 2.33, "highest_NQR_line_MHz": 0.491}, "Ca2": {"Vzz_1e21_V_per_m2": -0.96, "asymmetry": 0.91, "Vzz_axis": "along a", "isotope": "43Ca", "quadrupole_coupling_size_MHz": 0.947, "highest_NQR_line_MHz": 0.185}, "Rh": {"Vzz_1e21_V_per_m2": -10.4, "asymmetry": 0.54}, "Pd": {"Vzz_1e21_V_per_m2": null}, "P1": {"Vzz_1e21_V_per_m2": 2.2, "asymmetry": 0.97}, "P2": {"Vzz_1e21_V_per_m2": -4.12, "asymmetry": 0.74}}}, "structure": {"cell": {"a": 4.26, "b": 8.23, "c": 6.681}, "sites": [["Ca", "2a", 0, 0.0922, 0], ["Ca", "2a", 0, 0.371, 0.4358], ["Rh", "2b", 0.5, 0.349, 0.0683], ["Pd", "2b", 0.5, 0.1543, 0.6849], ["P", "2b", 0.5, 0.1276, 0.3112], ["P", "2b", 0.5, 0.425, 0.7505]], "relaxed_in": "r²SCAN", "starting_structure": "a calculated one, made by putting other elements into a structure from the Materials Project or the Crystallography Open Database and relaxing it with the learned potential PET-OMat"}, "ground_state": {"method": "r²SCAN", "program": "dft", "energy_above_hull_meV_per_atom": 10, "magnetic_order": "none"}, "notes_on_the_results": {"notes": ["In 10²¹ V/m², Vzz comes out as +14.2 (asymmetry 0.28) at Pd. That isn't given as a value, since it's what is left of large parts that cancel, on which our codes have disagreed.", "At Rh, P1 and P2, a coarser mesh of k-points may change the gradient by up to a quarter, or by 0.04 × 10²¹ V/m² where it is small.", "Where the asymmetry is near 1, Vzz's sign and axis say little."]}, "run_times": {"this_property": ["r²SCAN single point with electric field gradients (12 atoms, 770 k-points): 23 s on 16 vCPUs (AMD EPYC).", "r²SCAN single point with electric field gradients (12 atoms, 360 k-points): 43 s on 4 vCPUs (AMD EPYC).", "Together these used 9.0 vCPU-minutes."]}}